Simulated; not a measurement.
{"formula": "NiTa2O6", "space_group": "P4_2/mnm", "property": "a magnetic insulator's quasiparticle gap, and each spin's band edges", "method": {"name": "spin-polarised G₀W₀, starting from the crystal as relaxed in r²SCAN+U (U = 2.4 eV on Ni)", "program": "VASP 6.6.1; our DFT code", "settings": {"start": "r²SCAN+U"}, "as_run": ["The shifts are those of like states in self-consistent r²SCAN+U, at the edges' k-points and others near them in energy. That run has a U of 4 eV, starts from the collinear filling of the d orbitals, and tries no other."], "by_quantity": ["band gap, least direct gap: G₀W₀ from r²SCAN+U", "band gap: G₀W₀ from r²SCAN+U with spin–orbit coupling"], "spin_orbit_shift_from": {"band gap": "r²SCAN+U"}, "in_general": "One step of many-body perturbation theory corrects each spin's band edges, in the ground state's magnetic order. Multiplets and phonons are left out, as is spin–orbit coupling unless named. Against 15 magnets' measured, mostly optical gaps, G₀W₀ from r²SCAN missed by 0.35 eV on average. From HSE06 it was near for Mn²⁺, and otherwise 0.8–1.8 eV too wide. In one more, nearly gapless in r²SCAN, both were far too narrow. VASP calculates every self-energy. Our own scripts extrapolate its results in mesh and basis, carry the basis's effect from state to state by a fit, interpolate between k-points, and add spin–orbit shifts from r²SCAN+U, or else PBEsol+U.", "caveats": ["In tests on several magnets, a second GW code with other pseudopotentials gave gaps up to 0.6 eV wider or narrower, which the stated numerical error doesn't cover."]}, "notes": ["G₀W₀ from r²SCAN+U, by VASP, on its structure and magnetic order from r²SCAN+U, with the screening's full dependence on frequency and without spin–orbit coupling or phonons. The start has a U of 2.4 eV on Ni, on which the result depends. G₀W₀'s self-energy takes that term's place."], "caution": "Some of these results are doubtful; see the notes after them.", "values": {"band_gap_by_G₀W₀_from_r²SCAN+U_in_eV": 4.43, "least_direct_gap_within_one_spin_by_G₀W₀_from_r²SCAN+U_in_eV": 4.52, "splitting_of_the_conduction_edge_between_the_spins_by_G₀W₀_from_r²SCAN+U_in_eV": 0, "splitting_of_the_valence_edge_between_the_spins_by_G₀W₀_from_r²SCAN+U_in_eV": 0, "edges_in_opposite_spins_by_G₀W₀_from_r²SCAN+U": false, "band_gap_of_the_r²SCAN+U_run_from_which_G₀W₀_starts_in_eV": 3.35, "margin_from_the_conduction_edge_up_to_the_lowest_empty_d_level_by_G₀W₀_from_r²SCAN+U_in_eV": 0, "band_gap_by_G₀W₀_from_r²SCAN+U_with_spin–orbit_coupling_in_eV": 4.41, "splitting_of_the_conduction_edge_between_the_spins_by_G₀W₀_from_r²SCAN+U_with_spin–orbit_coupling_in_eV": 0, "margin_from_the_conduction_edge_up_to_the_lowest_empty_d_level_by_G₀W₀_from_r²SCAN+U_with_spin–orbit_coupling_in_eV": 0}, "structure": {"cell": {"a": 4.73, "c": 9.114}, "sites": [["Ni", "2a", 0, 0, 0], ["Ta", "4e", 0, 0, 0.3314], ["O", "4f", 0.31, 0.31, 0], ["O", "8j", 0.2971, 0.2971, 0.3255]], "relaxed_in": "r²SCAN+U (U = 2.4 eV on Ni)", "starting_structure": "a measured one from the Crystallography Open Database"}, "notes_on_the_results": {"notes": ["Band gap by G₀W₀: 4.43 eV, indirect. The least direct gap is 4.52 eV. That is in the zone of the magnetic cell, which is twice as large as the crystal's primitive cell and folds its bands.", "By their charge within the atoms' spheres, at the nearest k-points that were calculated, the states at the top are 55% O p and 31% Ni d, and those at the bottom 72% Ta d. In these runs r²SCAN+U's own gap is 3.35 eV, and these two states lie 3.48 eV apart in it. The electrons' permittivity ε∞, in the RPA on r²SCAN+U's orbitals, is 4.9 on the finest mesh. The quasiparticles' weights Z are 0.74 at the top and 0.79 at the bottom.", "Convergence: meshes of 8 and 12 k-points, with the screening and the empty bands cut off at 100 eV, put the two edge states 4.35 eV apart. Extrapolating the mesh changes that by +0.01 eV, and extrapolating the basis by +0.07 eV. These steps are numerical, and only their sum is G₀W₀'s gap. The basis's effect was found on a coarse mesh, in the chemical cell with parallel spins, with cutoffs of up to 390 eV, and carried to these states by a fit on their orbitals. The gap's numerical error is about ±0.23 eV, mostly from the basis.", "With spin–orbit coupling and the spins along c, the gap is 4.41 eV. The shifts are those of like states in self-consistent r²SCAN+U, at the edges' k-points and others near them in energy. That run has a U of 4 eV, starts from the collinear filling of the d orbitals, and tries no other."], "on_the_method": {"caveats": ["Its least direct gap is in the zone of its magnetic cell, which is larger than the crystal's primitive cell and folds its bands, so an indirect gap can appear direct.", "The gap's numerical error is about ±0.23 eV, mostly from the basis."], "uncertainty_of_the_calculation": {"band gap": "0.23 eV"}}}, "run_times": {"this_calculation": ["Our DFT code, r²SCAN+U single point with band energies (36 atoms, 96 k-points, bands at 3 k-points, spin-polarised): 33 s on 16 vCPUs (AMD EPYC)."]}}